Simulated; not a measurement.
{"formula": "C15H12BrN3O", "space_group": "P-1", "property": "orbital make-up of the electronic states", "method": {"name": "r²SCAN+rVV10, with Löwdin's projections of the states", "program": "our DFT code", "known_error": "In our tests on 61 crystals, our DFT code and VASP agreed within 0.05 eV on a centre and 1 point on a share nine times in ten, but another choice of orbitals often changes a share by 10 to 60% of itself, and typically moves a centre by 0.1 eV, or by 0.3 for an early metal's d and 0.7 for a metal's p."}, "notes": ["Our DFT code projects the states on free atoms' orbitals, made orthogonal by Löwdin's method, and our own script averages over energy, so counts and shares are approximate.", "A shell's centre is the mean energy of the middle 80% of its filled states, over all its element's atoms, and its marks are the means around their 10% and 90% points. Its count includes its share of the bonds, so a formally empty shell has one too.", "What a shell has below the lowest energy that is counted, as in the 2s bands of N, O and F, is left out, so its count can be short.", "Energies are from the valence-band top, and states are counted down to −12 eV. A shell may have gaps between its marks, so its centre is a mean and needn't be a level. Weight in a distant band can pull a mark far out, and the centre too.", "The shares of the highest filled and the lowest empty state are means over any states that are degenerate with them. Those within 0.3 eV can differ, since a flatter band nearby can outweigh that state.", "The rest of the states lies in shells that aren't named, such as most elements' outer s, or in no orbital, as between the atoms.", "These states are calculated without spin–orbit coupling, which would split Br 4p.", "The remaining notes are on the crystal's structure and ground state.", "In a crystal of molecules, the gap in r²SCAN+rVV10 was typically 35 to 45% narrower than by G₀W₀ in our tests."], "values": {"filled_shells": {"C 2p": {"electrons_per_atom": 2.8, "centre_eV": -4.93, "lower_mark_eV": -9.4, "upper_mark_eV": -1.1}, "H 1s": {"electrons_per_atom": 0.7, "centre_eV": -5.66, "lower_mark_eV": -9.6, "upper_mark_eV": -3.2}, "O 2p": {"electrons_per_atom": 4.6, "centre_eV": -3.45, "lower_mark_eV": -6.9, "upper_mark_eV": -0.7}, "N 2p": {"electrons_per_atom": 3.1, "centre_eV": -4.34, "lower_mark_eV": -9.7, "upper_mark_eV": -0.9}, "Br 4p": {"electrons_per_atom": 5.0, "centre_eV": -2.67, "lower_mark_eV": -5.8, "upper_mark_eV": -1.2}}, "shares_within_0.3_eV_of_the_valence_band_top_percent": {"C 2p": 72, "N 2p": 26, "H 1s": 1, "the rest": 1}, "shares_within_0.3_eV_of_the_conduction_band_bottom_percent": {"C 2p": 72, "O 2p": 18, "H 1s": 3, "Br 4p": 2, "N 2p": 1, "the rest": 4}, "shares_of_the_highest_filled_state_percent": {"C 2p": 70, "N 2p": 28, "H 1s": 1, "the rest": 1}, "shares_of_the_lowest_empty_state_percent": {"C 2p": 73, "O 2p": 20, "H 1s": 3, "Br 4p": 1, "the rest": 4}}, "structure": {"cell": {"a": 7.042, "b": 8.054, "c": 12.043, "alpha": 101.63, "beta": 101.88, "gamma": 104.35}, "sites": [["C", "2i", 0.0283, 0.1686, 0.4283], ["C", "2i", 0.0756, 0.6337, 0.3932], ["C", "2i", 0.1298, 0.3921, 0.6068], ["C", "2i", 0.1776, 0.858, 0.5731], ["C", "2i", 0.1819, 0.0156, 0.2775], ["C", "2i", 0.1866, 0.2946, 0.5184], ["C", "2i", 0.2039, 0.1046, 0.179], ["C", "2i", 0.2101, 0.445, 0.9397], ["C", "2i", 0.2155, 0.338, 0.0166], ["C", "2i", 0.232, 0.7584, 0.4824], ["C", "2i", 0.2878, 0.6279, 0.986], ["C", "2i", 0.2979, 0.4126, 0.1379], ["C", "2i", 0.3055, 0.3035, 0.2234], ["C", "2i", 0.3756, 0.7059, 0.1056], ["C", "2i", 0.3799, 0.5974, 0.181], ["H", "2i", 0.055, 0.0769, 0.1176], ["H", "2i", 0.111, 0.5506, 0.3225], ["H", "2i", 0.1503, 0.3861, 0.8456], ["H", "2i", 0.1589, 0.1951, 0.9799], ["H", "2i", 0.1451, 0.8719, 0.2446], ["H", "2i", 0.2477, 0.4946, 0.6767], ["H", "2i", 0.2961, 0.0484, 0.128], ["H", "2i", 0.3229, 0.0624, 0.3479], ["H", "2i", 0.3442, 0.3215, 0.5172], ["H", "2i", 0.3901, 0.7768, 0.4834], ["H", "2i", 0.4448, 0.848, 0.1403], ["H", "2i", 0.4502, 0.6563, 0.2744], ["O", "2i", 0.3922, 0.3724, 0.3275], ["N", "2i", 0.0203, 0.05, 0.3279], ["N", "2i", 0.1752, 0.0411, 0.731], ["N", "2i", 0.2954, 0.9878, 0.6731], ["Br", "2i", 0.2789, 0.7782, 0.8832]], "relaxed_in": "r²SCAN+rVV10", "starting_structure": "a measured one from the Crystallography Open Database"}, "ground_state": {"method": "r²SCAN+rVV10", "program": "our DFT code", "energy_above_hull_meV_per_atom": 286, "magnetic_order": "none"}, "notes_on_the_results": {"notes": ["The remaining notes are on the crystal's structure and ground state.", "Its volume ends 7% smaller than in the measured structure from which it began. The calculation leaves out thermal and zero-point expansion."]}, "run_times": {"this_property": ["Our DFT code, r²SCAN+rVV10 single point with density of states (64 atoms, 48 k-points, 360-point k-mesh for the density of states): 96 s on 16 vCPUs (AMD EPYC)."]}}